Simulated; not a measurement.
{"series": "Pb on Ga's site in different crystals, at a charge of +1, as a scatterer of heat", "what_changes": "the host, in order of its own conductivity", "about": "These values are gathered from the members' own records, and the series may have further members that aren't given here. A pair of members is compared in the methods that have both. The methods disagree on it if two put it in opposite orders, each by more than any stated margin, and it's otherwise too close to tell if one is within that margin. Signs are counted likewise. A percentage is null where the mean size is within the margin. Agreement between methods doesn't show that they're right.", "quantities": [{"quantity": "the thermal resistivity that 1e20 defects per cm³ add at 300 K, in m K/kW", "methods_and_checks": ["Each value is from VASP's force constants in that method, our T-matrix for one defect, and phono3py's Boltzmann equation, with our own sum over the three lowest branches. HSE06 and PBEsol take part of their force constants from r²SCAN, so the three aren't independent. Scattering by free carriers is left out, and for dopants that give them the measured added resistivity is typically four times r²SCAN's. For other impurities r²SCAN's is typically off by a factor of 1.6, either way. Both missed our pass mark of 1.5. Defects nearly always lower the conductivity, so the tally of signs says little here."], "members": [{"member": "β-Ga2O3", "note": "It's at 4i (0.3412, 0, 0.1853).", "r²SCAN": 16.5, "HSE06": 15.9, "PBEsol": 17.3}, {"member": "ordered InGaZnO4", "r²SCAN": 12.4, "HSE06": 11.4, "PBEsol": 12.8}, {"member": "GaAs", "r²SCAN": 17.2, "HSE06": 16.5, "PBEsol": 18.6}, {"member": "GaN", "r²SCAN": 6.24, "HSE06": 5.99, "PBEsol": 6.29}], "agreement": {"all methods": {"on_each_member's_sign": {"agree": 4, "disagree": 0}, "on_each_pair's_order": {"agree": 6, "disagree": 0}}, "HSE06 against r²SCAN": {"on_each_member's_sign": {"agree": 4, "disagree": 0}, "on_each_pair's_order": {"agree": 6, "disagree": 0}, "mean_difference": -0.637, "mean_absolute_difference_as_percent_of_the_mean_size": 4.9, "mean_absolute_difference_in_changes_between_members_as_percent_of_their_mean_size": 6.4}, "PBEsol against r²SCAN": {"on_each_member's_sign": {"agree": 4, "disagree": 0}, "on_each_pair's_order": {"agree": 6, "disagree": 0}, "mean_difference": 0.663, "mean_absolute_difference_as_percent_of_the_mean_size": 5.1, "mean_absolute_difference_in_changes_between_members_as_percent_of_their_mean_size": 12.0}}}, {"quantity": "the fall in the conductivity, as a mean over directions, at 300 K with 1e20 defects per cm³, in per cent", "methods_and_checks": ["Each value is from VASP's force constants in that method, our T-matrix for one defect, and phono3py's Boltzmann equation, with our own sum over the three lowest branches. HSE06 and PBEsol take part of their force constants from r²SCAN, so the three aren't independent. Scattering by free carriers is left out, and for dopants that give them the measured added resistivity is typically four times r²SCAN's. For other impurities r²SCAN's is typically off by a factor of 1.6, either way. Both missed our pass mark of 1.5. Defects nearly always lower the conductivity, so the tally of signs says little here."], "members": [{"member": "β-Ga2O3", "note": "It's at 4i (0.3412, 0, 0.1853).", "r²SCAN": 23.9, "HSE06": 20.7, "PBEsol": 22.9}, {"member": "ordered InGaZnO4", "r²SCAN": 23.4, "HSE06": 22.4, "PBEsol": 23.0}, {"member": "GaAs", "r²SCAN": 42.6, "HSE06": 43.6, "PBEsol": 40.7}, {"member": "GaN", "r²SCAN": 59.6, "HSE06": 58.4, "PBEsol": 58.2}], "agreement": {"margin": 1.0, "all methods": {"on_each_member's_sign": {"agree": 4, "disagree": 0}, "on_each_pair's_order": {"agree": 5, "disagree": 0, "too_close_to_tell": 1}}, "HSE06 against r²SCAN": {"on_each_member's_sign": {"agree": 4, "disagree": 0}, "on_each_pair's_order": {"agree": 5, "disagree": 0, "too_close_to_tell": 1}, "mean_difference": -1.1, "mean_absolute_difference_as_percent_of_the_mean_size": 4.3, "mean_absolute_difference_in_changes_between_members_as_percent_of_their_mean_size": 10.1}, "PBEsol against r²SCAN": {"on_each_member's_sign": {"agree": 4, "disagree": 0}, "on_each_pair's_order": {"agree": 5, "disagree": 0, "too_close_to_tell": 1}, "mean_difference": -1.17, "mean_absolute_difference_as_percent_of_the_mean_size": 3.1, "mean_absolute_difference_in_changes_between_members_as_percent_of_their_mean_size": 3.8}}}, {"quantity": "the guest's mean stiffness against being moved alone, as a change in per cent from that of the atom that it replaces", "methods_and_checks": ["Each value is from VASP's force constants in that method, our T-matrix for one defect, and phono3py's Boltzmann equation, with our own sum over the three lowest branches. HSE06 and PBEsol take part of their force constants from r²SCAN, so the three aren't independent. Scattering by free carriers is left out, and for dopants that give them the measured added resistivity is typically four times r²SCAN's. For other impurities r²SCAN's is typically off by a factor of 1.6, either way. Both missed our pass mark of 1.5."], "members": [{"member": "β-Ga2O3", "note": "It's at 4i (0.3412, 0, 0.1853).", "r²SCAN": 48.0, "HSE06": 59.0, "PBEsol": 51.0}, {"member": "ordered InGaZnO4", "r²SCAN": 34.0, "HSE06": 45.0, "PBEsol": 38.0}, {"member": "GaAs", "r²SCAN": 8.0, "HSE06": 8.0, "PBEsol": 5.0}, {"member": "GaN", "r²SCAN": 16.0, "HSE06": 22.0, "PBEsol": 17.0}], "agreement": {"margin": 2.0, "all methods": {"on_each_member's_sign": {"agree": 4, "disagree": 0}, "on_each_pair's_order": {"agree": 6, "disagree": 0}}, "HSE06 against r²SCAN": {"on_each_member's_sign": {"agree": 4, "disagree": 0}, "on_each_pair's_order": {"agree": 6, "disagree": 0}, "mean_difference": 7.0, "mean_absolute_difference_as_percent_of_the_mean_size": 26.4, "mean_absolute_difference_in_changes_between_members_as_percent_of_their_mean_size": 27.5}, "PBEsol against r²SCAN": {"on_each_member's_sign": {"agree": 4, "disagree": 0}, "on_each_pair's_order": {"agree": 6, "disagree": 0}, "mean_difference": 1.25, "mean_absolute_difference_as_percent_of_the_mean_size": 10.4, "mean_absolute_difference_in_changes_between_members_as_percent_of_their_mean_size": 16.7}}}]}